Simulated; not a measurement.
{"formula": "Y2Rh2Cu", "space_group": "C2/c", "property": "relaxed structure and formation energy", "method": {"name": "r²SCAN", "program": "dft", "known_error": "On alloys and other crystals with few anions or none in our tests, it missed measured formation enthalpies by 0.05 eV per atom and volumes by 1.5% on average. Its competing phases and elements may have used any of our builds. Put on one zero, their energies agreed within 0.13 meV per atom in nine of ten, but about one magnetic run in fifty ended in another state."}, "notes": ["A learned potential took the relaxation's first steps, and DFT finished it. No distortion of lower symmetry was looked for, except any that an order of spins or orbitals brings, so the crystal may be unstable against one.", "The hull is built from a list of measured and predicted phases of these elements, in the same method. Most of those were relaxed by a learned potential and then loosely by DFT, which in a few left the potential's cell as it was.", "In our tests the cohesive energies of 22 transition metals missed by 0.4 eV per atom on average, and a compound carries its elements' errors in proportion.", "The states at the Fermi level are averaged over about 0.1 eV.", "The formation energy is relative to hcp Y (ferromagnetic in r²SCAN, unlike the real metal; the moments lower that metal by about 40 meV per Y atom), fcc Rh and fcc Cu."], "structure": {"cell": {"a": 9.943, "b": 5.305, "c": 7.587, "beta": 106.42}, "sites": [["Y", "8f", 0.147, 0.1443, 0.151], ["Rh", "8f", 0.1292, 0.3622, 0.5061], ["Cu", "4e", 0, 0.6699, 0.25]], "relaxed_in": "r²SCAN", "before_relaxation": {"source": "a calculated one from the Alexandria database", "space_group": "C2/c", "cell": {"a": 9.987, "b": 5.372, "c": 7.64, "beta": 106.42}, "sites": [["Y", "8f", 0.1479, 0.1428, 0.1512], ["Rh", "8f", 0.129, 0.3631, 0.5044], ["Cu", "4e", 0, 0.6747, 0.25]]}}, "values": {"formation_energy_eV_per_atom": -0.654, "energy_above_hull_meV_per_atom": 53, "cohesive_energy_eV_per_atom": 5.26, "band_gap_eV": 0.0, "states_at_fermi_level_per_eV_per_atom": 0.45, "unenhanced_sommerfeld_coefficient_mJ_per_K2_per_mol_of_atoms": 1.06, "density_g_per_cm3": 7.74, "volume_Å3_per_atom": 19.19, "magnetic_order": "none", "dimensions_of_bonding": 3, "is_polar": false, "nearest_neighbours_Å": {"Rh–Cu": 2.54, "Y–Rh": 2.83}, "neighbours": {"Y": "6 Rh at 2.83 to 3.18 Å, 4 Cu at 3.11 to 3.38 Å and 5 Y (2 at 3.43, 1 at 3.51 and 2 at 3.65 Å)", "Rh": "2 Cu at 2.54 and 2.58 Å, 2 Rh at 2.71 and 2.93 Å and 6 Y at 2.83 to 3.18 Å", "Cu": "4 Rh (2 at 2.54 and 2 at 2.58 Å) and 8 Y at 3.11 to 3.38 Å [distorted icosahedron]"}, "lowest_mixture_of_other_formulas": [{"formula": "YRh", "space_group": "Pm-3m", "share_of_atoms": 0.7, "formation_energy_eV_per_atom": -0.874, "structure_is_from": "the Materials Project"}, {"formula": "YRhCu4", "space_group": "Cmmm", "share_of_atoms": 0.3, "formation_energy_eV_per_atom": -0.317, "structure_is_by_analogy": true}], "energy_above_that_mixture_meV_per_atom": 53}, "notes_on_the_results": {"notes": ["Another structure of this formula, one from Alexandria in space group Immm, lies 26 meV per atom below the crystal. That structure has a formation energy of −0.680 eV per atom and 19.3 Å³ per atom, and is listed with 5 atoms in its primitive cell. On its own mesh of k-points, that structure's gap is zero in r²SCAN.", "No lower state came from starting with parallel or opposed spins."]}, "run_times": {"relaxation_and_ground_state": ["The learned potential PET-MAD, first guess at the structure, which DFT may not use (10 atoms): 14 s on 4 vCPUs (AMD EPYC).", "r²SCAN single point, 3 runs (10 atoms): from 7 s (240 k-points, light settings) to 22 s (64 k-points, spin-polarised) on 4 vCPUs, summing to 44 s.", "r²SCAN single point, 9 runs: from 6 s (10 atoms, 192 k-points, spin-polarised, light settings) to 61 s (20 atoms, 120 k-points, spin-polarised, light settings) on 16 vCPUs, summing to 2.8 min.", "r²SCAN relaxation (10 atoms, 200 k-points, 6 steps): 18 s on 16 vCPUs (Intel Xeon).", "r²SCAN single point with band energies (10 atoms, 240 k-points, bands at 356 k-points): 15 s on 16 vCPUs (AMD EPYC).", "Together these used 57 vCPU-minutes."]}}